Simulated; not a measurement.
{"material": "amorphous SiO₂/largely crystalline HfO₂ with an oxide layer of Pb", "family": "dipole layers between amorphous silica and largely crystalline hafnia", "design": {"dopant": "Pb", "codopant": null, "share": 50}, "added_cations_1e14_per_cm2": {"Pb": 7.26}, "method": "Learned potentials made this structure. NEP89 quenched the two films, and PET-MAD relaxed them, and then, with every mass set to 25 u, melted the middle of the stack at 5000 K, held it at 3200 K for 4.5 ps, cooled it to 1400 K in 9 ps and then to 100 K, and relaxed it. r²SCAN at 500 eV (PAW, Γ point, dipole correction) then relaxed it for up to 12 steps, towards 0.12 eV/Å. Atoms tagged 0 stayed where the potentials put them, and those tagged 2 moved as one body. The undoped stacks' and crystalline oxides' values were calculated beforehand in the DFT code, with the same PAW files. A threshold shift is the vacuum step of a blank, which is the same stack with a layer of HfO₂, less this stack's.", "check_against_measurements": "This method missed its check: for six elements, differences between mean shifts were 0.32 V off, where 0.25 was allowed and predicting no change gives 0.44. That supports a large change's direction, and not its size. The other quantities are unchecked. No measured shift was compared for Pb.", "limits": "There is no silicon channel, gate metal or fixed charge, and the layer was put at the interface by hand. The potentials have no explicit long-range electrostatics. PET-MAD's energies favour large dipoles more than r²SCAN's do, so it probably exaggerates differences between layers. The slab's free faces can set its gap. The melt's height is fixed by an assumed volume for each oxide, which the added thickness mostly repeats.", "note": "This is one small glass. Its step scatters from glass to glass by 0.6 to 1.2 V, depending on the layer, so only the mean of many is a prediction. A state's shares are as the DFT code divides it among the atoms, and another division would give other shares.", "zero_of_the_shifts": "The blank only adds HfO₂ to HfO₂, which should shift nothing, yet its vacuum step lies 0.26 ± 0.05 V from that of the stack with no layer, for an unknown cause. So the zero of these shifts is unsure by about that much, and those from the blank were mostly more negative than the measured ones.", "threshold_shift_of_all_cells_V": {"mean": -0.876, "standard_error": 0.071, "cells": 128, "mean_from_the_stack_with_no_layer": -0.611}, "r2SCAN": {"vacuum_step_hafnia_less_silica_eV": -0.616, "slab_gap_eV": 3.066, "highest_filled_state_shares": {"O": 0.78, "Si": 0.02, "Hf": 0.03, "Pb": 0.17}, "lowest_empty_state_shares": {"O": 0.33, "Si": 0.02, "Hf": 0.01, "Pb": 0.64}, "threshold_shift_V": -0.773, "largest_force_left_eV_per_angstrom": 0.053, "dopants": {"Pb": {"effective_coordination_number": 3.62, "oxygen_bond_angstrom": 2.342, "share_of_its_oxygens_on_Si": 0.36, "share_of_its_oxygens_on_Hf": 0.73}}, "Si_O_Si_bridges": 43, "oxygens_on_one_Si": 10, "O_O_bonds": 0}, "structure_from_the_learned_potentials": {"cell_angstrom": [10.5, 10.5, 30.0], "elements": "O O O Si O O Si Si O O O O O O Si O O Si Si O O O Si O O Si Si Si Si O O O Si Si O O O O O O O O O Si O Si O O O O O O Si Si Si O Si O Si O Si O O Si O Si Si O O O O O O O Hf O O O Hf O O O Hf O O O O Hf Hf Hf O Hf Hf Hf O Hf Hf O Hf O Hf Hf O O O Hf Hf O O O O O Hf O O O Hf O O O Hf Hf O Hf O Hf Hf O O O O O O O O O Hf O O O O O O O Pb O O O O Pb O O Pb Pb O O Pb Pb Pb Pb", "tags": "0010101110110011100001100000111101010111100011001100110001111111000011002121222112111212221121211121112122122111121222122221211111122211222212121111111111111111", "positions_angstrom": [[1.993, 1.491, 9.038], [4.124, 2.274, 7.641], [2.749, 9.27, 12.225], [9.264, 4.665, 6.117], [6.169, 7.653, 17.111], [5.684, 2.677, 5.61], [4.683, 9.588, 9.654], [4.963, 4.439, 9.867], [8.749, 8.71, 9.972], [8.797, 4.752, 7.672], [7.653, 9.088, 12.268], [1.078, 5.733, 9.799], [2.145, 7.383, 8.101], [10.11, 0.345, 8.794], [7.425, 4.496, 14.38], [8.324, 7.775, 16.028], [6.229, 4.513, 8.812], [0.971, 0.713, 8.031], [4.201, 2.12, 6.036], [4.209, 0.537, 5.673], [8.827, 8.846, 6.127], [3.905, 3.187, 9.826], [8.73, 10.237, 9.375], [0.707, 1.694, 6.748], [6.186, 9.282, 6.106], [2.077, 8.446, 6.869], [9.853, 7.606, 6.436], [4.667, 9.713, 6.494], [3.382, 0.296, 12.068], [6.785, 5.945, 14.916], [8.284, 4.118, 10.228], [5.792, 4.493, 11.277], [0.854, 7.152, 9.066], [7.321, 5.02, 11.287], [7.365, 2.613, 7.741], [3.797, 5.583, 9.939], [4.688, 10.034, 8.083], [3.615, 8.422, 9.947], [2.489, 6.78, 11.765], [1.012, 8.303, 10.243], [2.024, 1.164, 12.264], [10.065, 7.369, 8.063], [2.804, 2.816, 5.462], [7.881, 3.848, 8.658], [4.189, 0.316, 10.627], [8.287, 0.222, 12.284], [1.689, 9.894, 7.473], [1.978, 3.761, 7.739], [7.859, 4.772, 12.774], [7.399, 6.649, 10.986], [3.549, 8.567, 6.193], [7.71, 10.076, 8.13], [0.758, 0.904, 13.303], [2.384, 5.438, 10.807], [2.926, 2.761, 8.608], [8.186, 3.61, 5.444], [1.425, 3.113, 6.354], [6.094, 8.909, 10.182], [7.259, 6.599, 16.379], [8.956, 10.261, 15.731], [7.452, 8.263, 10.821], [0.3, 2.364, 13.864], [7.383, 1.021, 13.306], [2.441, 8.222, 11.041], [9.304, 6.249, 5.7], [7.235, 2.443, 6.118], [7.643, 9.903, 6.519], [7.726, 0.898, 5.828], [8.214, 0.62, 10.658], [2.004, 4.191, 11.698], [0.268, 4.088, 5.784], [0.856, 7.983, 5.885], [8.343, 4.801, 24.504], [9.259, 2.676, 18.701], [1.798, 3.048, 24.128], [3.75, 4.796, 20.727], [8.34, 1.301, 24.499], [0.327, 10.049, 22.742], [9.713, 8.298, 23.029], [9.867, 10.112, 18.977], [4.296, 8.278, 20.923], [0.325, 3.05, 22.74], [8.155, 6.688, 20.441], [1.193, 10.466, 14.54], [7.014, 8.436, 20.639], [3.05, 10.056, 22.544], [4.368, 1.337, 20.912], [1.799, 10.049, 24.13], [1.799, 6.547, 24.123], [7.05, 6.548, 24.131], [7.069, 9.8, 18.556], [2.894, 6.68, 20.29], [4.465, 8.301, 23.026], [3.245, 10.085, 20.466], [3.093, 8.301, 24.496], [8.315, 9.994, 20.362], [5.77, 1.255, 18.776], [1.146, 6.33, 19.424], [7.046, 3.048, 24.128], [9.569, 8.299, 20.919], [0.348, 1.474, 19.14], [5.711, 1.41, 14.801], [0.65, 1.3, 24.556], [6.485, 1.176, 16.8], [3.094, 4.798, 24.494], [9.713, 1.299, 23.028], [3.045, 2.906, 20.337], [5.902, 8.302, 24.556], [5.575, 3.048, 22.738], [0.804, 8.503, 17.036], [6.515, 3.176, 19.253], [7.581, 5.34, 17.306], [5.598, 8.135, 19.144], [3.052, 6.55, 22.54], [3.937, 1.69, 15.602], [5.578, 6.55, 22.742], [4.46, 1.298, 23.028], [0.652, 4.802, 24.554], [6.33, 3.316, 14.571], [8.301, 10.049, 22.545], [7.048, 10.049, 24.128], [9.711, 4.799, 23.029], [8.344, 8.299, 24.502], [7.326, 9.569, 16.566], [0.652, 8.296, 24.554], [0.261, 8.207, 18.924], [8.152, 2.889, 20.367], [8.866, 4.15, 14.994], [6.375, 6.247, 19.666], [7.043, 1.081, 20.384], [1.865, 1.054, 20.384], [8.3, 6.549, 22.546], [0.328, 6.548, 22.734], [5.901, 4.799, 24.553], [1.373, 3.322, 19.337], [1.892, 8.683, 20.033], [4.464, 4.799, 23.024], [5.899, 1.298, 24.554], [3.046, 3.044, 22.541], [3.092, 1.3, 24.504], [4.01, 2.42, 18.574], [8.297, 3.052, 22.544], [9.011, 4.781, 20.698], [5.58, 10.05, 22.735], [10.175, 4.93, 18.225], [3.968, 6.984, 18.712], [9.907, 0.206, 12.612], [4.504, 10.025, 18.867], [9.537, 1.336, 20.917], [5.513, 4.842, 18.145], [4.529, 0.4, 13.203], [5.95, 9.798, 15.138], [0.199, 4.423, 13.061], [2.733, 3.048, 16.8], [9.129, 7.022, 18.737], [1.314, 1.283, 17.337], [9.441, 2.045, 15.903], [2.544, 10.108, 16.366], [10.272, 8.527, 15.015], [5.415, 8.69, 13.404]]}, "structure_after_r2SCAN": {"cell_angstrom": [10.5, 10.5, 30.0], "elements": "O O O Si O O Si Si O O O O O O Si O O Si Si O O O Si O O Si Si Si Si O O O Si Si O O O O O O O O O Si O Si O O O O O O Si Si Si O Si O Si O Si O O Si O Si Si O O O O O O O Hf O O O Hf O O O Hf O O O O Hf Hf Hf O Hf Hf Hf O Hf Hf O Hf O Hf Hf O O O Hf Hf O O O O O Hf O O O Hf O O O Hf Hf O Hf O Hf Hf O O O O O O O O O Hf O O O O O O O Pb O O O O Pb O O Pb Pb O O Pb Pb Pb Pb", "tags": "0010101110110011100001100000111101010111100011001100110001111111000011002121222112111212221121211121112122122111121222122221211111122211222212121111111111111111", "positions_angstrom": [[1.993, 1.491, 9.038], [4.124, 2.274, 7.641], [2.822, 9.279, 12.189], [9.264, 4.665, 6.117], [6.568, 7.683, 16.971], [5.684, 2.677, 5.61], [4.74, 9.564, 9.64], [4.987, 4.445, 9.86], [8.792, 8.694, 9.936], [8.797, 4.752, 7.672], [7.748, 9.087, 12.237], [1.093, 5.736, 9.796], [2.145, 7.383, 8.101], [10.11, 0.345, 8.794], [7.634, 4.501, 14.325], [8.679, 7.778, 15.818], [6.253, 4.525, 8.803], [0.971, 0.713, 8.031], [4.201, 2.12, 6.036], [4.209, 0.537, 5.673], [8.827, 8.846, 6.127], [3.928, 3.195, 9.809], [8.743, 10.224, 9.361], [0.707, 1.694, 6.748], [6.186, 9.282, 6.106], [2.077, 8.446, 6.869], [9.853, 7.606, 6.436], [4.667, 9.713, 6.494], [3.506, 0.285, 12.035], [7.032, 5.97, 14.822], [8.314, 4.092, 10.206], [5.829, 4.506, 11.265], [0.854, 7.152, 9.066], [7.37, 5.009, 11.259], [7.365, 2.613, 7.741], [3.833, 5.598, 9.899], [4.688, 10.034, 8.083], [3.652, 8.417, 9.919], [2.53, 6.785, 11.738], [1.044, 8.306, 10.237], [2.174, 1.201, 12.144], [10.065, 7.369, 8.063], [2.804, 2.816, 5.462], [7.881, 3.848, 8.658], [4.298, 0.31, 10.593], [8.422, 0.2, 12.237], [1.689, 9.894, 7.473], [1.978, 3.761, 7.739], [7.981, 4.735, 12.703], [7.453, 6.638, 10.97], [3.549, 8.567, 6.193], [7.71, 10.076, 8.13], [0.895, 0.943, 13.162], [2.427, 5.446, 10.779], [2.926, 2.761, 8.608], [8.186, 3.61, 5.444], [1.425, 3.113, 6.354], [6.144, 8.87, 10.161], [7.629, 6.618, 16.235], [9.253, 10.265, 15.531], [7.509, 8.249, 10.806], [0.38, 2.385, 13.686], [7.559, 1.046, 13.253], [2.485, 8.227, 11.02], [9.304, 6.249, 5.7], [7.235, 2.443, 6.118], [7.643, 9.903, 6.519], [7.726, 0.898, 5.828], [8.245, 0.612, 10.632], [2.097, 4.179, 11.65], [0.268, 4.088, 5.784], [0.856, 7.983, 5.885], [8.783, 4.821, 24.286], [9.66, 2.686, 18.5], [2.239, 3.068, 23.91], [4.163, 4.813, 20.493], [8.78, 1.322, 24.282], [0.767, 10.069, 22.525], [10.154, 8.318, 22.811], [10.282, 10.134, 18.77], [4.714, 8.306, 20.716], [0.765, 3.07, 22.523], [8.584, 6.703, 20.229], [1.4, 10.551, 14.402], [7.446, 8.448, 20.463], [3.49, 10.076, 22.327], [4.807, 1.352, 20.668], [2.239, 10.069, 23.912], [2.24, 6.568, 23.906], [7.49, 6.569, 23.914], [7.473, 9.83, 18.393], [3.301, 6.696, 20.077], [4.905, 8.321, 22.809], [3.638, 10.098, 20.257], [3.534, 8.321, 24.278], [8.737, 10.011, 20.159], [6.137, 1.269, 18.66], [1.57, 6.347, 19.186], [7.486, 3.068, 23.911], [10.003, 8.318, 20.698], [0.755, 1.494, 18.958], [5.978, 1.408, 14.714], [1.09, 1.32, 24.338], [6.809, 1.176, 16.639], [3.534, 4.818, 24.277], [10.153, 1.319, 22.811], [3.447, 2.93, 20.13], [6.342, 8.323, 24.339], [6.015, 3.068, 22.521], [1.17, 8.531, 16.812], [6.9, 3.194, 19.082], [7.975, 5.355, 17.144], [6.011, 8.161, 18.994], [3.492, 6.571, 22.323], [4.184, 1.685, 15.457], [6.018, 6.571, 22.524], [4.901, 1.318, 22.811], [1.092, 4.822, 24.336], [6.54, 3.339, 14.553], [8.741, 10.069, 22.328], [7.488, 10.069, 23.911], [10.151, 4.82, 22.811], [8.784, 8.319, 24.284], [7.653, 9.564, 16.402], [1.092, 8.316, 24.337], [0.675, 8.231, 18.703], [8.56, 2.91, 20.16], [9.101, 4.162, 14.873], [6.792, 6.266, 19.485], [7.468, 1.104, 20.212], [2.278, 1.079, 20.198], [8.74, 6.569, 22.328], [0.768, 6.568, 22.517], [6.341, 4.819, 24.336], [1.776, 3.346, 19.142], [2.308, 8.698, 19.809], [4.904, 4.819, 22.807], [6.339, 1.318, 24.337], [3.486, 3.065, 22.324], [3.532, 1.321, 24.286], [4.39, 2.449, 18.367], [8.737, 3.073, 22.327], [9.444, 4.799, 20.462], [6.02, 10.07, 22.518], [10.597, 4.959, 18.012], [4.392, 6.995, 18.521], [10.055, 0.183, 12.489], [4.889, 10.032, 18.658], [9.959, 1.36, 20.707], [5.893, 4.86, 17.975], [4.668, 0.339, 13.159], [6.215, 9.785, 15.033], [0.259, 4.466, 12.987], [3.06, 3.11, 16.638], [9.545, 7.047, 18.518], [1.688, 1.308, 17.148], [9.691, 2.032, 15.813], [2.893, 10.163, 16.112], [10.613, 8.553, 14.818], [5.507, 8.638, 13.404]]}, "run_times": ["melt and quench of 2 cells with the learned potential PET-MAD, 64 runs (160 atoms): 1,930 to 5,071 s each on 4 vCPUs (AMD EPYC, Intel Xeon).", "r²SCAN relaxation, 128 runs (160 atoms): 90 to 915 s each on 16 vCPUs (AMD EPYC, Intel Xeon).", "HSE06 single point, 4 runs (160 atoms): 415 to 471 s each on 16 vCPUs (AMD EPYC)."]}